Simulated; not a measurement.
{"formula": "RbNaCo2Cl8", "space_group": "P1", "property": "relaxed structure and formation energy", "method": {"name": "r²SCAN+U+rVV10 (U = 2.3 eV on Co)", "program": "dft", "known_error": "On oxides and halides with a U in our tests, it missed measured formation enthalpies by 0.03 eV per atom and volumes by 2% on average. Its competing phases and elements may have used any of our builds. Put on one zero, their energies agreed within 0.13 meV per atom in nine of ten, but about one magnetic run in fifty ended in another state."}, "notes": ["A learned potential took the relaxation's first steps, and DFT finished it. No distortion of lower symmetry was looked for, except any that an order of spins or orbitals brings, so the crystal may be unstable against one.", "The hull is built from a list of measured and predicted phases of these elements, in the same method. Most of those were relaxed by a learned potential and then loosely by DFT, which in a few left the potential's cell as it was.", "The energies of the metals with a U, and of O₂, F₂ and Cl₂, each have a shift that is fitted to measured formation enthalpies.", "A label such as Co1 counts that element's sites, in the structure's order.", "The formation energy is relative to bcc Rb, bcc Na, Co's fitted energy and Cl₂'s fitted energy.", "Our list of phases has no other structure of this formula, so none was compared.", "Its gap is called direct or indirect in the zone of the magnetic cell, which is twice as large as the crystal's primitive cell and folds its bands.", "In our tests on five chlorides and bromides, the gap in r²SCAN with a U was up to 1.5 eV too narrow.", "r²SCAN+U+rVV10 can choose the wrong magnetic order, or give one to a crystal that really has none.", "With a U, an order of the d orbitals can distort a crystal far more than it really does."], "caution": "Some of these results are doubtful; see the notes after them.", "structure": {"cell": {"a": 6.306, "b": 6.385, "c": 9.645, "alpha": 90.7, "beta": 108.16, "gamma": 119.52}, "sites": [["Rb", "1a", 0, 0, 0], ["Na", "1a", 0.0004, 0.5114, 0.5002], ["Co", "1a", 0.493, 0.7469, 0.2457], ["Co", "1a", 0.4981, 0.2508, 0.7554], ["Cl", "1a", 0.1134, 0.2092, 0.6748], ["Cl", "1a", 0.2288, 0.4315, 0.3171], ["Cl", "1a", 0.3179, 0.6585, 0.0038], ["Cl", "1a", 0.4764, 0.9122, 0.6869], ["Cl", "1a", 0.5333, 0.0885, 0.3273], ["Cl", "1a", 0.648, 0.3152, 0.9973], ["Cl", "1a", 0.7576, 0.5659, 0.6817], ["Cl", "1a", 0.883, 0.7998, 0.3154]], "relaxed_in": "r²SCAN+U+rVV10 (U = 2.3 eV on Co)", "before_relaxation": {"source": "a calculated one from the Alexandria database", "space_group": "R-3", "cell": {"a": 6.579, "c": 28.394}, "sites": [["Rb", "3a", 0, 0, 0], ["Na", "3b", 0, 0, 0.5], ["Co", "6c", 0, 0, 0.2508], ["Cl", "6c", 0, 0, 0.3275], ["Cl", "18f", 0.0098, 0.3596, 0.4396]]}}, "values": {"formation_energy_eV_per_atom": -1.2, "energy_above_hull_meV_per_atom": 84, "band_gap_eV": 1.47, "gap_is_direct": false, "least_direct_gap_eV": 1.48, "density_g_per_cm3": 2.69, "volume_Å3_per_atom": 26.21, "magnetic_order": "antiferromagnetic", "kind_of_order_is_decided_in_this_method": true, "net_moment_μB_per_formula_unit": 0.0, "dimensions_of_bonding": 3, "is_polar": true, "nearest_neighbours_Å": {"Co–Cl": 2.17, "Na–Cl": 2.78, "Rb–Cl": 3.46}, "neighbours": {"Rb": "12 Cl at 3.46 to 3.80 Å [RbCl₁₂ cuboctahedron]", "Na": "6 Cl at 2.78 Å [NaCl₆ octahedron]", "Co1 and Co2": "4 Cl at 2.17 to 2.18 Å [CoCl₄ tetrahedron, angles 104 to 114°]", "Cl1, Cl2, Cl4, Cl5, Cl7 and Cl8": "1 Co at 2.17 to 2.18 Å, 1 Na at 2.78 Å and 1 Rb at 3.46 to 3.61 Å", "Cl3 and Cl6": "1 Co at 2.17 Å and 3 Rb at 3.57 to 3.80 Å"}, "lowest_mixture_of_other_formulas": [{"formula": "CoCl2", "space_group": "R-3m", "share_of_atoms": 0.5, "formation_energy_eV_per_atom": -1.06, "structure_is_from": "the Materials Project"}, {"formula": "RbCl3", "space_group": "Pnma", "share_of_atoms": 0.333, "formation_energy_eV_per_atom": -1.216, "structure_is_by_analogy": true}, {"formula": "NaCl", "space_group": "Fm-3m", "share_of_atoms": 0.167, "formation_energy_eV_per_atom": -2.091, "structure_is_from": "the Materials Project"}], "energy_above_that_mixture_meV_per_atom": 84}, "notes_on_the_results": {"notes": ["The crystal's relaxation began in space group R-3 with 12 atoms in the primitive cell, and didn't keep that symmetry.", "Through its 6 Cl, Na shares corners with 6 Co. Through its 4 Cl, each Co shares corners with 3 Na. That count leaves out Rb.", "Occupations of the d shells' natural orbitals, out of 1 for each spin, with U = 2.3 eV on Co: Co1, majority 1.00 × 5 and minority 1.00, 0.37, 0.34, 0.22, 0.19; Co2, majority 1.00 × 5 and minority 1.00, 0.37, 0.34, 0.22, 0.19.", "The electrons with a U may settle in several states, and this is the lowest that a search found in this cell. The orbitals with a U have less symmetry than the starting structure, and the atoms were free to follow."]}, "run_times": {"relaxation_and_ground_state": ["The learned potential PET-OMat, first guess at the structure, which DFT may not use (12 atoms): 7 s on 4 vCPUs (AMD EPYC).", "r²SCAN+U+rVV10 single point (12 atoms, 32 k-points, spin-polarised): 1.9 min on 4 vCPUs (Intel Xeon).", "r²SCAN+U+rVV10 search for the lowest filling of the orbitals, 2 runs (12 atoms, spin-polarised, light settings): 5.5 min (16 k-points) and 13 min (12 k-points) on 4 vCPUs (Intel Xeon).", "r²SCAN+U+rVV10 search for the lowest filling of the orbitals (24 atoms, 8 k-points, spin-polarised, light settings): 20 s on 16 vCPUs (AMD EPYC).", "r²SCAN+U+rVV10 single point, 4 runs (12 atoms, 32 k-points): from 33 s (light settings) to 79 s (spin-polarised) on 4 vCPUs (Intel Xeon), summing to 4.0 min.", "r²SCAN+U+rVV10 single point, 21 runs (spin-polarised): from 7 s (24 atoms, 12 k-points, light settings) to 25 s (24 atoms, 16 k-points, light settings) on 16 vCPUs, summing to 6.1 min.", "r²SCAN+U+rVV10 relaxation, 7 runs (spin-polarised): from 10 s (12 atoms, 32 k-points, 2 steps) to 2.7 min (24 atoms, 72 k-points, 4 steps) on 16 vCPUs, summing to 6.8 min.", "r²SCAN+U+rVV10 single point with band energies, 2 runs (24 atoms, 72 k-points, spin-polarised): 74 s (bands at 82 k-points) and 1.9 min (bands at 68 k-points) on 16 vCPUs.", "Together these used 6.0 vCPU-hours."]}}